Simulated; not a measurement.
{"formula": "Cu3In3SiSe8", "space_group": "P-4", "property": "electric field gradients and quadrupole couplings", "method": {"name": "r²SCAN+rVV10", "program": "dft", "known_error": "In our tests on 74 crystals, 83 quadrupole couplings of various elements lay typically 10% from the measured ones, and within 25% four times in five, though small ones can be far off."}, "notes": ["The gradients are for atoms at rest. Vzz is the tensor's principal value of largest size. A coupling is the size of eQVzz/h, for the isotope's tabulated quadrupole moment Q (Stone, IAEA, INDC(NDS)-0833, 2021). A site's number counts its element's sites in the structure's order.", "Spin–orbit coupling is left out, which can move the gradients at and beside In. In our tests it moved some heavy elements' by next to nothing, and Bi's in Bi₂Se₃ by over half.", "The remaining notes are on the crystal's structure and ground state.", "r²SCAN+rVV10 puts Cu's and Ag's filled d levels too high, so such a compound's gap is typically 0.6 to 1.1 eV too narrow, and can close."], "caution": "Some of these results are doubtful; see the notes after them.", "structure": {"cell": {"a": 5.76, "c": 10.985}, "sites": [["Cu", "1a", 0, 0, 0], ["Cu", "2g", 0, 0.5, 0.2668], ["In", "1c", 0.5, 0.5, 0], ["In", "2g", 0, 0.5, 0.7353], ["Si", "1b", 0, 0, 0.5], ["Se", "4h", 0.2211, 0.2524, 0.1327], ["Se", "4h", 0.2316, 0.7394, 0.3986]], "relaxed_in": "r²SCAN+rVV10", "starting_structure": "a calculated one from the Materials Project"}, "values": {"sites": {"Cu1": {"Vzz_1e21_V_per_m2": 0.036, "asymmetry": 0.0, "Vzz_axis": "along c", "isotope": "63Cu", "quadrupole_coupling_size_MHz": 0.193, "highest_NQR_line_MHz": 0.097}, "Cu2": {"Vzz_1e21_V_per_m2": -1.09, "asymmetry": 0.95, "Vzz_axis": "at right angles to c", "isotope": "63Cu", "quadrupole_coupling_size_MHz": 5.8, "highest_NQR_line_MHz": 3.31}, "In1": {"Vzz_1e21_V_per_m2": 0.134, "asymmetry": 0.0, "isotope": "115In", "quadrupole_coupling_size_MHz": 2.5, "highest_NQR_line_MHz": 0.416}, "In2": {"Vzz_1e21_V_per_m2": -2.1, "asymmetry": 0.91, "isotope": "115In", "quadrupole_coupling_size_MHz": 39.2, "highest_NQR_line_MHz": 6.08}, "Si": {"Vzz_1e21_V_per_m2": 0.55, "asymmetry": 0.0}, "Se1": {"Vzz_1e21_V_per_m2": -14.3, "asymmetry": 0.51}, "Se2": {"Vzz_1e21_V_per_m2": -25.4, "asymmetry": 0.71}}}, "ground_state": {"method": "r²SCAN+rVV10", "program": "dft", "energy_above_hull_meV_per_atom": 6, "magnetic_order": "none"}, "notes_on_the_results": {"notes": ["By Löwdin's projections, Cu1's d orbitals hold 9.83 electrons, and dxy + dx²−y² − (dxz + dyz)/2 − dz² is +0.01, with z along the axis of Vzz; Cu2's d orbitals hold 9.82 electrons, and dxy + dx²−y² − (dxz + dyz)/2 − dz² is 0.00, with z along the axis of Vzz. These counts move charge from anions to cations, so they compare only between sites with like neighbours, and to about 0.03 electron. A positive imbalance makes Vzz more positive, but uneven p orbitals, which aren't counted, often outweigh it.", "Where the asymmetry is near 1, Vzz's sign and axis say little."]}, "run_times": {"this_property": ["r²SCAN+rVV10 single point with electric field gradients (15 atoms, 100 k-points): 46 s on 4 vCPUs (AMD EPYC).", "r²SCAN+rVV10 single point (15 atoms, 100 k-points): 58 s on 4 vCPUs (AMD EPYC).", "Together these used 6.9 vCPU-minutes."]}}